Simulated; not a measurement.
{"material": "amorphous SiO₂/largely crystalline HfO₂ with an oxide layer of 50% Al and 50% Hg", "family": "dipole layers between amorphous silica and largely crystalline hafnia", "design": {"dopant": "Hg", "codopant": "Al", "share": 50}, "added_cations_1e14_per_cm2": {"Al": 3.63, "Hg": 3.63}, "method": "Learned potentials made this structure. NEP89 quenched the two films, and PET-MAD relaxed them, and then, with every mass set to 25 u, melted the middle of the stack at 5000 K, held it at 3200 K for 4.5 ps, cooled it to 1400 K in 9 ps and then to 100 K, and relaxed it. r²SCAN at 500 eV (PAW, Γ point, dipole correction) then relaxed it for up to 12 steps, towards 0.12 eV/Å. Atoms tagged 0 stayed where the potentials put them, and those tagged 2 moved as one body. The undoped stacks' and crystalline oxides' values were calculated beforehand in the DFT code, with the same PAW files. A threshold shift is the vacuum step of a blank, which is the same stack with a layer of HfO₂, less this stack's.", "check_against_measurements": "This method missed its check: for six elements, differences between mean shifts were 0.32 V off, where 0.25 was allowed and predicting no change gives 0.44. That supports a large change's direction, and not its size. The other quantities are unchecked. Measured with Al alone, in other stacks: +40 mV for each 10¹⁴/cm² (Suarez-Segovia et al., IEEE Electron Device Letters), and +0.12 V for 0.56 nm of its oxide (Zheng et al., IEEE Transactions on Electron Devices, 2022). No measured shift was compared for Hg.", "limits": "There is no silicon channel, gate metal or fixed charge, and the layer was put at the interface by hand. The potentials have no explicit long-range electrostatics. PET-MAD's energies favour large dipoles more than r²SCAN's do, so it probably exaggerates differences between layers. The slab's free faces can set its gap. The melt's height is fixed by an assumed volume for each oxide, which the added thickness mostly repeats.", "note": "This is one small glass. Its step scatters from glass to glass by 0.6 to 1.2 V, depending on the layer, so only the mean of many is a prediction. A state's shares are as the DFT code divides it among the atoms, and another division would give other shares.", "zero_of_the_shifts": "The blank only adds HfO₂ to HfO₂, which should shift nothing, yet its vacuum step lies 0.26 ± 0.05 V from that of the stack with no layer, for an unknown cause. So the zero of these shifts is unsure by about that much, and those from the blank were mostly more negative than the measured ones.", "threshold_shift_of_all_cells_V": {"mean": -0.323, "standard_error": 0.075, "cells": 103, "mean_from_the_stack_with_no_layer": -0.052}, "r2SCAN": {"vacuum_step_hafnia_less_silica_eV": 0.02, "slab_gap_eV": 2.124, "highest_filled_state_shares": {"Si": 0.0, "O": 0.95, "Hf": 0.05, "Al": 0.0, "Hg": 0.0}, "lowest_empty_state_shares": {"Si": 0.04, "O": 0.52, "Hf": 0.02, "Al": 0.01, "Hg": 0.41}, "threshold_shift_V": -0.641, "largest_force_left_eV_per_angstrom": 0.094, "dopants": {"Al": {"effective_coordination_number": 3.89, "oxygen_bond_angstrom": 1.774, "share_of_its_oxygens_on_Si": 0.47, "share_of_its_oxygens_on_Hf": 0.6}, "Hg": {"effective_coordination_number": 2.23, "oxygen_bond_angstrom": 2.034, "share_of_its_oxygens_on_Si": 0.78, "share_of_its_oxygens_on_Hf": 0.33}}, "Si_O_Si_bridges": 39, "oxygens_on_one_Si": 18, "O_O_bonds": 0}, "structure_from_the_learned_potentials": {"cell_angstrom": [10.5, 10.5, 29.0], "elements": "Si O O Si Si O O O O Si O O O Si O Si O Si O O O O Si O Si Si Si Si O O Si O O O Si Si Si Si O O O O Si O O O Si O O O O O O O O Si O O O O O O O O O Si O Si O Si O Si O O O Hf O O Hf O Hf Hf Hf O O Hf Hf O Hf O O O Hf O Hf O O O O O Hf Hf O O Hf O Hf O O O O O O Hf Hf O O Hf O O O O O Hf O Hf O O O Hf O Hf O O O Hf Hf O O Hf O O O O Al O Al O Al Hg O O O O O Al Hg O O Hg Hg O", "tags": "011110101110101011011100011100110011010010000101001111111101111000100001212211212121211222211211112122212211112111122122121122222212211212112121111111111111111111", "positions_angstrom": [[6.169, 8.598, 8.579], [0.838, 10.011, 11.644], [9.884, 3.127, 9.843], [9.803, 9.981, 11.065], [7.759, 5.965, 11.944], [3.147, 6.063, 6.819], [5.588, 5.682, 15.157], [7.966, 6.501, 6.076], [5.315, 8.448, 9.977], [7.07, 10.177, 15.621], [2.067, 9.265, 13.714], [3.481, 0.656, 8.239], [7.095, 2.304, 12.229], [1.668, 5.991, 7.51], [6.131, 9.844, 12.079], [1.436, 3.488, 6.21], [4.943, 3.314, 11.108], [5.023, 4.198, 15.314], [7.749, 8.847, 8.77], [3.5, 7.972, 15.296], [5.072, 0.729, 10.268], [1.919, 7.481, 11.535], [9.06, 3.06, 6.556], [9.16, 4.525, 7.2], [2.323, 1.757, 8.427], [10.042, 4.052, 11.162], [6.044, 3.539, 12.255], [1.9, 6.16, 10.558], [2.502, 4.258, 5.197], [5.231, 5.897, 5.419], [8.61, 7.716, 9.561], [8.67, 4.816, 11.327], [0.892, 1.212, 8.948], [1.892, 6.64, 8.989], [5.001, 9.733, 10.962], [9.504, 6.907, 14.411], [6.396, 6.218, 6.563], [2.089, 8.994, 12.106], [6.425, 4.864, 7.5], [9.197, 1.808, 7.589], [8.634, 9.961, 15.229], [5.918, 7.503, 7.419], [6.14, 3.351, 6.924], [2.119, 2.193, 6.874], [5.834, 2.175, 7.993], [2.887, 2.866, 9.491], [3.899, 4.96, 5.847], [3.487, 9.579, 11.556], [10.445, 3.09, 5.616], [4.702, 3.563, 6.174], [6.207, 8.885, 16.072], [2.638, 2.93, 12.209], [0.628, 5.224, 10.903], [10.202, 3.148, 12.502], [6.407, 5.118, 12.201], [3.352, 3.541, 10.904], [3.159, 5.169, 10.815], [9.222, 0.581, 10.039], [7.493, 2.953, 6.041], [5.396, 3.433, 13.789], [7.679, 7.034, 10.715], [9.738, 8.516, 10.406], [10.209, 8.213, 13.792], [9.209, 6.753, 8.407], [0.376, 6.528, 6.589], [5.028, 0.92, 8.658], [8.88, 10.331, 12.435], [9.854, 1.72, 9.072], [5.696, 10.062, 8.158], [9.309, 6.097, 6.959], [1.32, 4.409, 7.57], [2.666, 9.354, 15.254], [7.376, 10.107, 21.985], [5.176, 6.152, 19.816], [2.122, 2.372, 23.751], [5.626, 3.743, 22.275], [8.985, 6.046, 20.389], [4.616, 0.526, 17.74], [3.878, 6.327, 23.378], [1.663, 0.808, 19.144], [2.126, 3.742, 22.278], [4.897, 7.133, 16.356], [9.125, 8.993, 22.278], [7.307, 0.477, 17.025], [5.628, 5.181, 23.802], [8.147, 1.37, 20.03], [0.349, 9.665, 19.25], [7.374, 7.581, 21.794], [0.378, 6.328, 23.378], [0.373, 7.58, 21.794], [9.126, 7.623, 23.751], [5.596, 8.776, 20.157], [2.663, 1.049, 17.399], [5.628, 10.432, 23.801], [0.314, 5.932, 19.787], [4.468, 8.361, 17.95], [6.35, 0.757, 19.533], [9.296, 3.127, 20.266], [2.123, 7.622, 23.753], [3.485, 2.852, 18.053], [2.125, 8.992, 22.279], [7.378, 6.328, 23.377], [3.87, 7.58, 21.795], [8.842, 3.015, 16.308], [0.376, 1.079, 23.376], [0.376, 10.106, 21.988], [0.553, 2.665, 19.27], [5.296, 3.534, 19.86], [1.946, 3.846, 20.107], [7.609, 8.148, 18.381], [0.372, 2.33, 21.792], [2.094, 8.885, 20.123], [0.882, 2.028, 17.002], [7.193, 6.6, 19.694], [6.046, 9.621, 18.337], [9.126, 10.431, 23.801], [3.869, 2.33, 21.792], [3.748, 4.65, 19.153], [0.378, 4.857, 21.988], [2.126, 10.43, 23.802], [10.447, 7.571, 18.674], [5.623, 2.373, 23.747], [2.411, 6.238, 19.614], [3.77, 7.73, 19.728], [2.129, 5.18, 23.803], [3.876, 1.079, 23.376], [9.123, 2.373, 23.747], [3.876, 4.856, 21.988], [5.624, 7.622, 23.749], [9.126, 3.744, 22.276], [9.68, 1.196, 18.662], [7.377, 1.079, 23.374], [3.875, 10.106, 21.988], [9.897, 9.608, 17.405], [7.57, 2.724, 18.537], [5.625, 8.994, 22.277], [5.586, 2.309, 18.257], [7.371, 2.332, 21.791], [3.406, 3.951, 15.273], [9.638, 1.002, 16.618], [9.127, 5.182, 23.801], [9.137, 9.879, 20.246], [7.377, 4.859, 21.986], [3.314, 0.39, 15.295], [9.799, 9.857, 13.95], [0.134, 0.778, 14.6], [8.548, 4.044, 17.858], [8.267, 6.543, 13.367], [9.164, 7.978, 17.45], [4.458, 1.601, 14.191], [6.607, 0.574, 14.353], [1.908, 9.644, 16.657], [10.49, 5.6, 14.296], [7.582, 5.456, 18.137], [4.061, 5.691, 17.435], [7.166, 0.593, 12.657], [1.466, 1.737, 13.334], [5.67, 3.21, 16.396], [10.319, 4.452, 18.37], [9.299, 3.398, 14.355], [1.798, 4.982, 14.84], [9.06, 7.123, 15.942]]}, "structure_after_r2SCAN": {"cell_angstrom": [10.5, 10.5, 29.0], "elements": "Si O O Si Si O O O O Si O O O Si O Si O Si O O O O Si O Si Si Si Si O O Si O O O Si Si Si Si O O O O Si O O O Si O O O O O O O O Si O O O O O O O O O Si O Si O Si O Si O O O Hf O O Hf O Hf Hf Hf O O Hf Hf O Hf O O O Hf O Hf O O O O O Hf Hf O O Hf O Hf O O O O O O Hf Hf O O Hf O O O O O Hf O Hf O O O Hf O Hf O O O Hf Hf O O Hf O O O O Al O Al O Al Hg O O O O O Al Hg O O Hg Hg O", "tags": "011110101110101011011100011100110011010010000101001111111101111000100001212211212121211222211211112122212211112111122122121122222212211212112121111111111111111111", "positions_angstrom": [[6.169, 8.598, 8.579], [0.972, 9.979, 11.518], [9.936, 3.146, 9.766], [9.921, 9.956, 10.978], [7.823, 5.92, 11.852], [3.147, 6.063, 6.819], [5.766, 5.557, 14.896], [7.966, 6.501, 6.076], [5.294, 8.423, 9.952], [7.267, 10.089, 15.41], [2.02, 9.18, 13.68], [3.481, 0.656, 8.239], [7.233, 2.25, 11.964], [1.668, 5.991, 7.51], [6.314, 9.816, 11.946], [1.436, 3.488, 6.21], [5.026, 3.273, 10.939], [5.197, 4.084, 15.121], [7.749, 8.847, 8.77], [3.652, 7.846, 15.036], [5.049, 0.705, 10.264], [2.037, 7.447, 11.501], [9.06, 3.06, 6.556], [9.16, 4.525, 7.2], [2.323, 1.757, 8.427], [10.109, 4.059, 11.086], [6.159, 3.456, 12.066], [1.997, 6.134, 10.537], [2.502, 4.258, 5.197], [5.231, 5.897, 5.419], [8.628, 7.73, 9.55], [8.761, 4.877, 11.102], [0.892, 1.212, 8.948], [1.892, 6.64, 8.989], [5.073, 9.709, 10.959], [9.677, 6.798, 14.21], [6.396, 6.218, 6.563], [2.172, 8.95, 12.076], [6.425, 4.864, 7.5], [9.197, 1.808, 7.589], [8.828, 9.859, 15.046], [5.918, 7.503, 7.419], [6.14, 3.351, 6.924], [2.119, 2.193, 6.874], [5.834, 2.175, 7.993], [2.889, 2.891, 9.447], [3.899, 4.96, 5.847], [3.617, 9.548, 11.675], [10.445, 3.09, 5.616], [4.702, 3.563, 6.174], [6.371, 8.8, 15.784], [2.751, 2.964, 12.158], [0.763, 5.168, 10.895], [10.23, 3.125, 12.394], [6.493, 5.038, 12.044], [3.438, 3.551, 10.834], [3.289, 5.181, 10.741], [9.246, 0.556, 10.0], [7.493, 2.953, 6.041], [5.554, 3.287, 13.602], [7.703, 7.097, 10.729], [9.83, 8.505, 10.302], [10.25, 8.104, 13.477], [9.209, 6.753, 8.407], [0.376, 6.528, 6.589], [5.028, 0.92, 8.658], [9.043, 10.308, 12.345], [9.854, 1.72, 9.072], [5.696, 10.062, 8.158], [9.309, 6.097, 6.959], [1.32, 4.409, 7.57], [2.817, 9.224, 15.137], [7.581, 9.933, 21.713], [5.36, 5.989, 19.549], [2.327, 2.198, 23.479], [5.831, 3.569, 22.004], [9.155, 5.929, 20.108], [4.82, 0.397, 17.497], [4.083, 6.152, 23.106], [1.896, 0.702, 18.946], [2.331, 3.568, 22.006], [5.076, 7.015, 16.091], [9.33, 8.819, 22.006], [7.491, 0.362, 16.828], [5.834, 5.007, 23.53], [8.345, 1.189, 19.803], [0.577, 9.557, 19.008], [7.579, 7.407, 21.522], [0.583, 6.154, 23.106], [0.578, 7.406, 21.522], [9.331, 7.449, 23.479], [5.834, 8.569, 19.882], [2.874, 0.949, 17.218], [5.833, 10.257, 23.529], [0.504, 5.867, 19.59], [4.67, 8.221, 17.686], [6.55, 0.587, 19.302], [9.483, 3.006, 19.995], [2.328, 7.447, 23.481], [3.712, 2.731, 17.791], [2.33, 8.818, 22.008], [7.583, 6.154, 23.105], [4.076, 7.406, 21.523], [9.034, 2.927, 16.196], [0.581, 0.905, 23.104], [0.581, 9.932, 21.716], [0.757, 2.557, 19.061], [5.503, 3.379, 19.615], [2.2, 3.67, 19.863], [7.804, 8.024, 18.09], [0.577, 2.156, 21.52], [2.306, 8.732, 19.855], [1.088, 1.918, 16.801], [7.354, 6.51, 19.442], [6.238, 9.48, 18.092], [9.331, 10.257, 23.53], [4.074, 2.156, 21.52], [3.955, 4.504, 18.904], [0.583, 4.683, 21.716], [2.332, 10.256, 23.53], [10.663, 7.479, 18.444], [5.828, 2.199, 23.475], [2.61, 6.078, 19.336], [3.96, 7.567, 19.462], [2.334, 5.006, 23.531], [4.081, 0.905, 23.104], [9.328, 2.199, 23.475], [4.081, 4.682, 21.716], [5.829, 7.448, 23.478], [9.331, 3.57, 22.004], [9.922, 1.046, 18.476], [7.582, 0.905, 23.102], [4.08, 9.932, 21.716], [10.106, 9.508, 17.162], [7.776, 2.555, 18.331], [5.83, 8.82, 22.005], [5.808, 2.161, 18.028], [7.576, 2.158, 21.519], [3.58, 3.819, 15.069], [9.823, 0.912, 16.446], [9.332, 5.007, 23.53], [9.334, 9.694, 19.979], [7.582, 4.684, 21.714], [3.474, 0.249, 15.105], [10.012, 9.76, 13.8], [0.3, 0.716, 14.436], [8.753, 3.932, 17.767], [8.37, 6.351, 13.303], [9.385, 7.886, 17.238], [4.641, 1.461, 14.044], [6.834, 0.568, 14.19], [2.129, 9.49, 16.567], [10.718, 5.542, 14.057], [7.733, 5.316, 17.92], [4.247, 5.574, 17.159], [7.358, 0.576, 12.498], [1.595, 1.755, 13.258], [5.879, 3.085, 16.168], [10.533, 4.364, 18.181], [9.445, 3.354, 14.279], [2.004, 4.915, 14.655], [9.312, 7.018, 15.749]]}, "run_times": ["melt and quench of 2 cells with the learned potential PET-MAD, 64 runs (162 atoms): 2,296 to 6,358 s each on 4 vCPUs (AMD EPYC, Intel Xeon).", "r²SCAN relaxation, 126 runs (162 atoms): 115 to 1,462 s each on 16 vCPUs (AMD EPYC, Intel Xeon).", "HSE06 single point, 4 runs (162 atoms): 617 to 666 s each on 16 vCPUs (AMD EPYC)."]}